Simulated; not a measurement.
{"formula": "SrMg4Ge2", "space_group": "P4_2/mnm", "property": "surface energy and work function", "of": {"face": "(2 1 1)", "termination": "Mg, with MgGe at 0.19 Å beneath it as cut"}, "method": {"name": "r²SCAN on a slab", "program": "dft", "known_error": "In our r²SCAN tests, work functions were 0.2 eV too low on average and up to 0.7 (37 faces of 16 crystals), and five elements' mean surface energies within 21% of measurement; compounds' are untested."}, "notes": ["The surface stress is rough: in our test on one face of a metal, it went from 0.8 to 1.9 N/m with the mesh and the thickness.", "The cut breaks 12.5 Sr–Mg (3.70 to 3.81 Å), 10.7 Mg–Mg (3.02 to 3.19 Å), 9.0 Mg–Ge (2.80 Å) and 5.4 Sr–Ge (3.39 to 3.48 Å) bonds per nm², for the two new faces together.", "The slab is bare and stoichiometric. A learned potential (PET-OMat) chose its cut and starting positions, from which r²SCAN relaxed it. A reconstruction may have been missed, and no other thickness was tried."], "structure": {"cell": {"a": 8.601, "c": 4.348}, "sites": [["Sr", "2a", 0, 0, 0], ["Mg", "8i", 0.1635, 0.588, 0], ["Ge", "4f", 0.2862, 0.2862, 0]], "relaxed_in": "r²SCAN", "starting_structure": "a calculated one from the Alexandria database", "slab": {"atoms": 56, "thickness_A": 11.5, "surface_cell": {"a": 9.64, "b": 12.23, "gamma": 108.7}}}, "values": {"surface_energy_J_per_m2": 0.77, "work_function_eV": 3.58, "tensile_surface_stress_averaged_over_directions_N_per_m": 0.8, "outer_atoms_move_out_from_slab_middle_A": {"Mg": 0.03}}, "ground_state": {"method": "r²SCAN", "program": "dft", "energy_above_hull_meV_per_atom": 34, "magnetic_order": "none"}, "run_times": {"this_property": ["The learned potential PET-OMat, first guess at the structure, which DFT may not use (14 atoms): 14 s on 4 vCPUs (Intel Xeon).", "The learned potential PET-OMat, screening and relaxations of candidate slabs, 5 runs: from 48 s (at most 112 atoms, 1 face) to 3.7 min (at most 112 atoms, 11 faces) on 16 vCPUs, summing to 8.6 min.", "r²SCAN relaxation in a fixed cell, 5 runs (cell with vacuum): from 43 s (28 atoms, 27 k-points, 4 steps) to 2.9 min (56 atoms, 27 k-points, 6 steps) on 16 vCPUs, summing to 7.3 min.", "r²SCAN single point, 10 runs: from 33 s (14 atoms, 728 k-points) to 3.9 min (56 atoms, 30 k-points, cell with vacuum) on 16 vCPUs, summing to 14 min.", "Together these used 8.1 vCPU-hours.", "These runs were for 5 cuts of its faces together."]}}